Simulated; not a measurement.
{"formula": "CeHBrCl", "space_group": "P-6m2", "property": "altermagnetism and spin splitting", "method": {"name": "r²SCAN+rVV10", "program": "dft", "known_error": "Its classing of a given order agreed with a second analysis for all 137 antiferromagnets in our tests, so it is as sure as the calculated order and structure."}, "notes": ["These values belong to the calculated collinear order, which may well not be the real one, and another order would have others.", "The remaining notes are on the crystal's structure and ground state.", "r²SCAN leaves the 4f electron of trivalent Ce at the Fermi level, which can make an insulator a metal. A partly filled 4f shell has several states in r²SCAN, and a calculation can end in one that is up to 0.1 eV per atom above the lowest.", "Beside the open 4f shell of trivalent Ce, Eu or Yb, the gap in r²SCAN+rVV10 usually opens at the 4f levels, and was 4 to 8 times too narrow in our tests on five oxides.", "r²SCAN+rVV10 can choose the wrong magnetic order, or give one to a crystal that really has none."], "caution": "The crystal's structure or ground state is in some doubt; see the notes after the results.", "structure": {"cell": {"a": 4.001, "c": 13.405}, "sites": [["Ce", "1a", 0, 0, 0], ["Ce", "1b", 0, 0, 0.5], ["H", "1c", "1/3", "2/3", 0], ["H", "1f", "2/3", "1/3", 0.5], ["Br", "2h", "1/3", "2/3", 0.3542], ["Cl", "2i", "2/3", "1/3", 0.1312]], "relaxed_in": "r²SCAN+rVV10", "starting_structure": "a calculated one from the Open Quantum Materials Database"}, "values": {"is_altermagnet": false, "largest_spin_moment_within_a_sphere_μB": 0.93}, "ground_state": {"method": "r²SCAN+rVV10", "program": "dft", "energy_above_hull_meV_per_atom": 1, "magnetic_order": "antiferromagnetic"}, "notes_on_the_results": {"notes": ["In the calculated order, spins are opposed in 2/3 of the Ce1–Ce1 pairs at 4.00 Å and in 2/3 of the Ce2–Ce2 pairs at 4.00 Å. An element's sites are numbered as they come in the structure. The real crystal's pattern can be another.", "It isn't an altermagnet, since a translation takes one spin's atoms to the other's, which makes the two spins' bands the same at every k-point. None of the orders that were searched is one.", "The remaining notes are on the crystal's structure and ground state.", "In its magnetic order, a distortion shifts atoms by up to 0.01 Å, which is averaged out in the structure that is given."]}}